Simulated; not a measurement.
{"formula": "NaBaScF6", "space_group": "P-31c", "property": "refractive index and optical absorption", "method": {"name": "r²SCAN by independent particles, moved to HSE06's gap, without excitons, local fields, phonons or spin–orbit coupling", "program": "dft", "known_error": "In our tests on 54 crystals with direct gaps over 1.2 eV, it missed the refractive index measured below the gap by 3% on average, while Abbe numbers were about a quarter too high, and absorption near the edge was often only half the measured."}, "notes": ["The onsets rest on HSE06's gap, which is too narrow in such halides, and leave out excitons, which lower a real edge and so take back part of that error. In our tests on five, that gap lay from 1.5 eV under the measured edge of absorption to 0.3 above it.", "The remaining notes are on the crystal's structure and ground state.", "The gap of a halide in r²SCAN is typically 25 to 35% too narrow, by our tests."], "structure": {"cell": {"a": 5.689, "c": 10.902}, "sites": [["Na", "2c", "1/3", "2/3", 0.25], ["Ba", "2b", 0, 0, 0], ["Sc", "2d", "2/3", "1/3", 0.25], ["F", "12i", 0.0327, 0.3823, 0.6451]], "relaxed_in": "r²SCAN", "starting_structure": "a calculated one from the Alexandria database"}, "values": {"refractive_index_at_long_wavelengths": 1.43, "electronic_permittivity": 2.05, "refractive_index_at_589_nm": 1.44, "birefringence_at_long_wavelengths": 0.002, "birefringence_at_589_nm": 0.002, "abbe_number": 82, "onset_of_direct_absorption_at_1_per_μm_eV": 9.3, "onset_above_band_gap_eV": 0.13, "onset_of_direct_absorption_at_10_per_μm_eV": 9.4, "direct_absorption_at_589_nm_per_μm": 0, "efficiency_of_an_ideal_solar_cell_0.5_μm_thick_by_direct_absorption_percent": 0.0}, "ground_state": {"method": "r²SCAN", "program": "dft", "energy_above_hull_meV_per_atom": 39, "magnetic_order": "none"}, "notes_on_the_results": {"notes": ["Every transition is moved up by 1.32 eV, which makes the least direct gap 9.17 eV, as in HSE06. That is also its band gap.", "The transition across r²SCAN's least direct gap, at Γ, is weak: its Kane energy 2|p|²/m is 0.16 eV, as a mean over polarisations (0.00 across c and 0.49 along c). The first transition at that point whose mean Kane energy is 1 eV or more lies 0.24 eV higher.", "Up to 16 eV, the mean ε₂, smoothed by 0.1 eV, has peaks of 3.5 at 9.7 eV, 3.3 at 12.0 eV and 0.98 at 15.0 eV."]}, "run_times": {"this_property": ["HSE06 single point with band energies (18 atoms, 32 k-points, bands at 2 k-points): 16 s on 16 vCPUs (AMD EPYC).", "r²SCAN single point with independent-particle optics (18 atoms, 75 k-points, 168 bands, k·p interpolation between the k-points): 2.2 min on 4 vCPUs (Intel Xeon).", "r²SCAN single point with independent-particle optics (18 atoms, 75 k-points, 1 k-point for the optics, 69 empty bands): 18 s on 4 vCPUs (Intel Xeon).", "Together these used 14 vCPU-minutes."]}}